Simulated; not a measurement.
{"material": "amorphous SiO₂/largely crystalline HfO₂ with an oxide layer of 50% La and 50% Pa", "family": "dipole layers between amorphous silica and largely crystalline hafnia", "design": {"dopant": "La", "codopant": "Pa", "share": 50}, "added_cations_1e14_per_cm2": {"La": 3.63, "Pa": 3.63}, "method": "Learned potentials made this structure. NEP89 quenched the two films, and PET-MAD relaxed them, and then, with every mass set to 25 u, melted the middle of the stack at 5000 K, held it at 3200 K for 4.5 ps, cooled it to 1400 K in 9 ps and then to 100 K, and relaxed it. r²SCAN at 500 eV (PAW, Γ point, dipole correction) then relaxed it for up to 12 steps, towards 0.12 eV/Å. Atoms tagged 0 stayed where the potentials put them, and those tagged 2 moved as one body. The undoped stacks' and crystalline oxides' values were calculated beforehand in the DFT code, with the same PAW files. A threshold shift is the vacuum step of a blank, which is the same stack with a layer of HfO₂, less this stack's.", "check_against_measurements": "This method missed its check: for six elements, differences between mean shifts were 0.32 V off, where 0.25 was allowed and predicting no change gives 0.44. That supports a large change's direction, and not its size. The other quantities are unchecked. No measured shift was compared for Pa.", "limits": "There is no silicon channel, gate metal or fixed charge, and the layer was put at the interface by hand. The potentials have no explicit long-range electrostatics. PET-MAD's energies favour large dipoles more than r²SCAN's do, so it probably exaggerates differences between layers. The slab's free faces can set its gap. The melt's height is fixed by an assumed volume for each oxide, which the added thickness mostly repeats.", "note": "This is one small glass. Its step scatters from glass to glass by 0.6 to 1.2 V, depending on the layer, so only the mean of many is a prediction. A state's shares are as the DFT code divides it among the atoms, and another division would give other shares.", "zero_of_the_shifts": "The blank only adds HfO₂ to HfO₂, which should shift nothing, yet its vacuum step lies 0.26 ± 0.05 V from that of the stack with no layer, for an unknown cause. So the zero of these shifts is unsure by about that much, and those from the blank were mostly more negative than the measured ones.", "threshold_shift_of_all_cells_V": {"mean": -0.387, "standard_error": 0.07, "cells": 128, "mean_from_the_stack_with_no_layer": -0.122}, "r2SCAN": {"vacuum_step_hafnia_less_silica_eV": 0.707, "slab_gap_eV": 1.555, "highest_filled_state_shares": {"Si": 0.0, "O": 0.95, "Hf": 0.05, "La": 0.0, "Pa": 0.0}, "lowest_empty_state_shares": {"Si": 0.0, "O": 0.09, "Hf": 0.0, "La": 0.0, "Pa": 0.91}, "threshold_shift_V": -1.669, "largest_force_left_eV_per_angstrom": 0.476, "dopants": {"La": {"effective_coordination_number": 5.51, "oxygen_bond_angstrom": 2.436, "share_of_its_oxygens_on_Si": 0.32, "share_of_its_oxygens_on_Hf": 0.58}, "Pa": {"effective_coordination_number": 4.11, "oxygen_bond_angstrom": 2.106, "share_of_its_oxygens_on_Si": 0.33, "share_of_its_oxygens_on_Hf": 0.44}}, "Si_O_Si_bridges": 42, "oxygens_on_one_Si": 13, "O_O_bonds": 0}, "structure_from_the_learned_potentials": {"cell_angstrom": [10.5, 10.5, 30.0], "elements": "Si O Si O O Si Si O Si O O O O Si O Si O O O O Si O Si O O Si Si Si O O O O Si O O Si O O O Si O O O Si O Si O O O O O O O Si Si O O O O O O O Si Si Si O Si O O Si O O Hf Hf Hf Hf Hf O O O Hf Hf O Hf Hf O O O O O O Hf O O O O O O Hf Hf O Hf O O O O O O Hf O O O Hf O Hf O Hf Hf O O O O O Hf O Hf O O O O O Hf Hf O Hf Hf O O O O O O O O O O O La La Pa O Pa Pa O La Pa O O O O O O O O O O O La", "tags": "111100101001000000000101111000010101001010100010101100110001111111110011222122222111221121121212111112121112121222121121221212121221122121112122111111111111111111111111", "positions_angstrom": [[7.066, 4.779, 9.312], [5.004, 3.142, 12.443], [9.104, 0.014, 11.578], [8.236, 9.816, 12.77], [0.617, 8.298, 5.981], [5.634, 7.336, 8.661], [5.111, 4.369, 11.46], [6.863, 6.361, 9.111], [1.535, 5.82, 14.808], [8.092, 10.269, 8.057], [0.619, 5.64, 6.116], [5.301, 8.023, 10.099], [3.835, 1.949, 5.49], [0.667, 4.243, 6.947], [4.625, 6.351, 7.835], [8.202, 0.136, 6.463], [4.425, 3.103, 7.732], [7.179, 9.641, 5.651], [0.771, 4.534, 8.545], [8.822, 2.155, 8.691], [4.677, 1.736, 8.57], [5.758, 4.062, 9.974], [8.435, 2.931, 7.324], [1.643, 8.599, 10.107], [7.8, 7.377, 11.817], [2.522, 7.838, 19.598], [1.229, 0.532, 12.962], [1.352, 7.004, 6.577], [7.817, 1.752, 6.34], [5.42, 7.312, 5.489], [9.778, 3.491, 6.624], [9.928, 7.288, 9.479], [3.579, 0.453, 6.134], [8.725, 6.591, 15.734], [2.006, 3.444, 6.514], [2.377, 8.762, 11.49], [9.753, 10.49, 5.982], [1.272, 7.04, 8.21], [2.963, 7.368, 12.014], [5.799, 8.831, 6.055], [3.639, 9.732, 11.209], [2.869, 7.014, 6.028], [3.634, 4.991, 11.228], [7.788, 0.97, 9.106], [6.238, 1.427, 8.894], [0.658, 9.84, 6.478], [6.108, 5.51, 12.081], [2.009, 0.063, 5.924], [8.179, 4.847, 10.54], [0.725, 9.852, 8.088], [7.928, 0.721, 10.692], [8.616, 5.355, 13.153], [3.978, 0.544, 7.712], [3.627, 3.347, 6.336], [2.414, 5.835, 11.829], [9.836, 9.641, 10.43], [5.976, 8.555, 7.648], [4.214, 4.76, 5.737], [7.401, 4.099, 7.847], [1.916, 6.404, 19.041], [1.83, 5.362, 13.232], [3.985, 1.659, 10.063], [7.716, 5.741, 11.863], [0.574, 6.05, 9.289], [3.833, 0.863, 11.462], [4.379, 5.723, 18.311], [0.231, 8.8, 9.359], [2.922, 5.633, 15.635], [4.566, 9.791, 5.573], [4.319, 6.324, 6.233], [7.185, 2.628, 14.477], [1.209, 5.819, 10.739], [7.02, 4.393, 22.979], [9.608, 2.64, 24.078], [4.357, 9.642, 24.07], [2.952, 4.474, 19.214], [9.61, 9.639, 24.075], [8.461, 0.893, 24.503], [5.611, 6.14, 22.494], [2.889, 6.142, 22.69], [1.774, 4.393, 22.982], [8.137, 4.3, 19.15], [4.06, 2.736, 18.811], [8.137, 0.901, 19.123], [9.607, 6.138, 24.077], [5.651, 4.395, 24.454], [9.528, 0.846, 20.678], [1.591, 7.922, 20.935], [0.401, 7.894, 24.444], [6.964, 6.031, 18.805], [6.856, 2.59, 19.04], [1.774, 7.893, 22.974], [6.844, 9.611, 18.806], [8.459, 4.393, 24.506], [2.153, 0.782, 17.171], [0.4, 4.388, 24.451], [9.646, 7.873, 20.282], [8.002, 4.061, 17.077], [0.125, 6.076, 20.336], [5.717, 9.869, 16.949], [3.922, 8.512, 16.358], [7.023, 7.887, 22.975], [4.099, 7.902, 19.963], [2.886, 2.644, 22.694], [4.271, 0.902, 20.654], [6.784, 4.441, 20.822], [9.513, 9.562, 15.476], [0.362, 2.635, 22.496], [5.417, 2.639, 20.398], [8.141, 6.138, 22.684], [1.588, 2.934, 18.712], [5.608, 2.65, 22.494], [7.024, 0.892, 22.976], [2.886, 9.643, 22.682], [2.918, 1.068, 19.026], [5.65, 0.894, 24.442], [5.284, 1.986, 14.088], [5.474, 9.68, 20.313], [8.46, 7.885, 24.503], [9.365, 2.558, 18.805], [8.136, 2.644, 22.689], [3.21, 7.896, 24.501], [9.676, 2.3, 15.454], [4.357, 2.644, 24.08], [6.114, 5.313, 15.381], [1.771, 0.892, 22.976], [1.329, 0.672, 14.533], [3.21, 0.891, 24.501], [4.284, 4.488, 20.66], [0.359, 9.644, 22.49], [5.651, 7.893, 24.447], [5.587, 6.155, 20.234], [0.194, 2.641, 20.308], [3.21, 4.396, 24.511], [4.359, 6.143, 24.08], [0.134, 9.654, 20.269], [5.61, 9.638, 22.487], [1.551, 0.892, 20.588], [4.448, 10.278, 18.44], [1.565, 4.424, 20.801], [0.366, 6.138, 22.497], [3.795, 2.482, 15.14], [0.4, 0.887, 24.45], [8.133, 9.64, 22.693], [5.577, 8.05, 13.669], [6.523, 7.894, 20.862], [0.416, 4.752, 15.308], [9.356, 7.775, 13.951], [1.652, 2.667, 15.943], [8.411, 4.537, 15.269], [6.489, 8.082, 16.648], [4.879, 6.586, 16.242], [6.006, 8.735, 12.005], [5.998, 0.249, 15.063], [8.444, 7.746, 18.081], [8.343, 0.814, 15.147], [1.017, 7.361, 14.838], [9.62, 5.758, 18.638], [1.868, 9.141, 18.841], [9.526, 4.33, 20.703], [10.234, 0.924, 12.352], [6.804, 0.791, 20.812], [7.505, 0.701, 17.057], [1.392, 9.424, 12.595], [9.628, 9.935, 18.541], [2.438, 1.321, 12.182], [5.112, 0.615, 12.448], [1.555, 9.338, 16.321]]}, "structure_after_r2SCAN": {"cell_angstrom": [10.5, 10.5, 30.0], "elements": "Si O Si O O Si Si O Si O O O O Si O Si O O O O Si O Si O O Si Si Si O O O O Si O O Si O O O Si O O O Si O Si O O O O O O O Si Si O O O O O O O Si Si Si O Si O O Si O O Hf Hf Hf Hf Hf O O O Hf Hf O Hf Hf O O O O O O Hf O O O O O O Hf Hf O Hf O O O O O O Hf O O O Hf O Hf O Hf Hf O O O O O Hf O Hf O O O O O Hf Hf O Hf Hf O O O O O O O O O O O La La Pa O Pa Pa O La Pa O O O O O O O O O O O La", "tags": "111100101001000000000101111000010101001010100010101100110001111111110011222122222111221121121212111112121112121222121121221212121221122121112122111111111111111111111111", "positions_angstrom": [[7.094, 4.781, 9.298], [4.768, 2.714, 12.149], [9.183, -0.032, 11.531], [8.35, 9.655, 12.66], [0.617, 8.298, 5.981], [5.634, 7.336, 8.661], [5.199, 4.116, 11.442], [6.863, 6.361, 9.111], [1.848, 5.798, 14.834], [8.092, 10.269, 8.057], [0.619, 5.64, 6.116], [5.306, 8.04, 10.085], [3.835, 1.949, 5.49], [0.667, 4.243, 6.947], [4.625, 6.351, 7.835], [8.202, 0.136, 6.463], [4.425, 3.103, 7.732], [7.179, 9.641, 5.651], [0.771, 4.534, 8.545], [8.822, 2.155, 8.691], [4.677, 1.736, 8.57], [5.824, 3.988, 9.94], [8.435, 2.931, 7.324], [1.817, 8.653, 10.031], [7.516, 7.151, 11.845], [3.072, 7.784, 19.399], [1.33, 0.541, 12.948], [1.352, 7.004, 6.577], [7.817, 1.752, 6.34], [5.42, 7.312, 5.489], [9.778, 3.491, 6.624], [10.067, 7.255, 9.653], [3.579, 0.453, 6.134], [9.088, 6.535, 15.477], [2.006, 3.444, 6.514], [2.564, 8.897, 11.405], [9.753, 10.49, 5.982], [1.272, 7.04, 8.21], [3.187, 7.487, 11.896], [5.799, 8.831, 6.055], [3.76, 9.933, 11.2], [2.869, 7.014, 6.028], [3.914, 5.063, 11.305], [7.788, 0.97, 9.106], [6.238, 1.427, 8.894], [0.658, 9.84, 6.478], [6.372, 4.824, 12.313], [2.009, 0.063, 5.924], [8.246, 4.818, 10.464], [0.725, 9.852, 8.088], [7.992, 0.699, 10.68], [8.954, 5.32, 12.982], [3.978, 0.544, 7.712], [3.627, 3.347, 6.336], [2.67, 5.934, 11.806], [9.954, 9.652, 10.389], [5.976, 8.555, 7.648], [4.214, 4.76, 5.737], [7.401, 4.099, 7.847], [2.461, 6.372, 18.808], [2.079, 5.495, 13.204], [3.97, 1.708, 10.017], [7.794, 5.538, 11.892], [0.679, 6.023, 9.337], [4.028, 1.143, 11.562], [4.932, 5.691, 18.125], [0.359, 8.775, 9.369], [3.219, 5.452, 15.617], [4.566, 9.791, 5.573], [4.319, 6.324, 6.233], [7.496, 2.548, 14.226], [1.493, 5.803, 10.692], [7.553, 4.335, 22.752], [10.14, 2.582, 23.851], [4.89, 9.584, 23.844], [3.511, 4.433, 19.005], [10.142, 9.582, 23.848], [8.993, 0.835, 24.276], [6.144, 6.083, 22.268], [3.422, 6.084, 22.464], [2.306, 4.335, 22.755], [8.666, 4.243, 18.962], [4.602, 2.688, 18.61], [8.657, 0.854, 18.875], [10.139, 6.081, 23.85], [6.184, 4.338, 24.227], [10.044, 0.747, 20.39], [2.114, 7.847, 20.713], [0.934, 7.837, 24.217], [7.531, 5.983, 18.674], [7.402, 2.51, 18.818], [2.306, 7.835, 22.747], [7.4, 9.551, 18.581], [8.992, 4.335, 24.279], [2.639, 0.734, 16.999], [0.933, 4.33, 24.225], [10.181, 7.824, 20.028], [8.388, 4.06, 16.925], [0.667, 6.019, 20.112], [6.198, 9.746, 16.795], [4.383, 8.411, 16.309], [7.555, 7.83, 22.749], [4.638, 7.853, 19.782], [3.419, 2.587, 22.467], [4.796, 0.852, 20.465], [7.31, 4.352, 20.604], [9.773, 9.46, 15.216], [0.895, 2.577, 22.269], [5.955, 2.584, 20.188], [8.674, 6.081, 22.457], [2.118, 2.898, 18.474], [6.14, 2.593, 22.268], [7.556, 0.835, 22.749], [3.419, 9.585, 22.456], [3.465, 1.024, 18.841], [6.182, 0.836, 24.216], [5.61, 1.847, 14.05], [6.025, 9.633, 20.126], [8.993, 7.828, 24.276], [9.915, 2.499, 18.561], [8.669, 2.586, 22.462], [3.743, 7.838, 24.274], [9.909, 2.364, 15.29], [4.89, 2.586, 23.854], [6.518, 5.26, 15.238], [2.304, 0.834, 22.75], [1.376, 0.667, 14.52], [3.743, 0.833, 24.275], [4.814, 4.439, 20.454], [0.892, 9.586, 22.263], [6.184, 7.835, 24.22], [6.119, 6.112, 20.051], [0.732, 2.59, 20.084], [3.742, 4.338, 24.284], [4.891, 6.085, 23.853], [0.682, 9.582, 20.048], [6.142, 9.58, 22.261], [2.073, 0.861, 20.372], [4.991, 10.248, 18.268], [2.098, 4.373, 20.555], [0.899, 6.08, 22.27], [4.146, 2.41, 15.068], [0.933, 0.83, 24.223], [8.666, 9.582, 22.467], [5.466, 7.886, 13.646], [7.062, 7.852, 20.639], [0.696, 4.724, 15.211], [9.771, 7.662, 13.75], [1.975, 2.672, 15.933], [8.756, 4.465, 15.11], [6.913, 7.953, 16.468], [5.238, 6.546, 16.066], [5.97, 8.7, 12.054], [6.361, 0.174, 14.922], [8.936, 7.65, 17.867], [8.744, 0.768, 14.886], [1.369, 7.349, 14.909], [10.177, 5.682, 18.406], [2.439, 9.122, 18.694], [10.064, 4.273, 20.49], [10.282, 0.881, 12.364], [7.342, 0.735, 20.574], [8.015, 0.601, 16.796], [1.501, 9.442, 12.523], [10.308, 9.836, 18.196], [2.523, 1.384, 12.236], [5.325, 0.483, 12.464], [1.688, 9.365, 16.354]]}, "run_times": ["melt and quench of 2 cells with the learned potential PET-MAD, 64 runs (168 atoms): 1,933 to 6,230 s each on 4 vCPUs (AMD EPYC, Intel Xeon).", "r²SCAN relaxation, 128 runs (168 atoms): 371 to 2,107 s each on 16 vCPUs (AMD EPYC, Intel Xeon).", "HSE06 single point, 4 runs (168 atoms): 621 to 896 s each on 16 vCPUs (AMD EPYC, Intel Xeon)."]}